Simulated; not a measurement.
{"formula": "Mg6PdAu2", "space_group": "P-3m1", "property": "relaxed structure and formation energy", "method": {"name": "r²SCAN", "program": "dft", "known_error": "On alloys and other crystals with few anions or none in our tests, it missed measured formation enthalpies by 0.05 eV per atom and volumes by 1.5% on average. Its competing phases and elements may have used any of our builds. Put on one zero, their energies agreed within 0.13 meV per atom in nine of ten, but about one magnetic run in fifty ended in another state."}, "notes": ["A learned potential took the relaxation's first steps, and DFT finished it. No distortion of lower symmetry was looked for, except any that an order of spins or orbitals brings, so the crystal may be unstable against one.", "The values with spin–orbit coupling rest on a further run, with no atom moved. All the others leave it out.", "The hull is built from a list of measured and predicted phases of these elements, in the same method. Most of those were relaxed by a learned potential and then loosely by DFT, which in a few left the potential's cell as it was.", "In our tests the cohesive energies of 22 transition metals missed by 0.4 eV per atom on average, and a compound carries its elements' errors in proportion.", "The states at the Fermi level are averaged over about 0.1 eV.", "A label such as Mg1 counts that element's sites, in the structure's order.", "The formation energy is relative to hcp Mg, fcc Pd (ferromagnetic in r²SCAN, unlike the real metal; the moments lower that metal by about 10 meV per Pd atom) and fcc Au.", "Our list of phases has no other structure of this formula, so none was compared."], "structure": {"cell": {"a": 4.669, "c": 8.675}, "sites": [["Mg", "2c", 0, 0, 0.3], ["Mg", "2d", "1/3", "2/3", 0.0872], ["Mg", "2d", "1/3", "2/3", 0.4371], ["Pd", "1a", 0, 0, 0], ["Au", "2d", "1/3", "2/3", 0.7552]], "relaxed_in": "r²SCAN", "before_relaxation": {"source": "a calculated one from the Alexandria database", "space_group": "P-3m1", "cell": {"a": 4.705, "c": 8.784}, "sites": [["Mg", "2c", 0, 0, 0.2986], ["Mg", "2d", "1/3", "2/3", 0.0872], ["Mg", "2d", "1/3", "2/3", 0.4343], ["Pd", "1a", 0, 0, 0], ["Au", "2d", "1/3", "2/3", 0.7517]]}}, "values": {"formation_energy_eV_per_atom": -0.46, "energy_above_hull_meV_per_atom": 62, "cohesive_energy_eV_per_atom": 2.82, "band_gap_eV": 0.0, "states_at_fermi_level_per_eV_per_atom": 0.3, "unenhanced_sommerfeld_coefficient_mJ_per_K2_per_mol_of_atoms": 0.7, "density_g_per_cm3": 6.55, "volume_Å3_per_atom": 18.2, "magnetic_order": "none", "formation_energy_with_spin_orbit_eV_per_atom": -0.469, "band_gap_with_spin_orbit_eV": 0.0, "states_at_fermi_level_with_spin_orbit_per_eV_per_atom": 0.3, "dimensions_of_bonding": 3, "is_polar": false, "nearest_neighbours_Å": {"Mg–Pd": 2.6, "Mg–Au": 2.74}, "neighbours": {"Mg1": "1 Pd at 2.60 Å, 3 Au at 2.74 Å and 6 Mg (3 at 2.95 and 3 at 3.27 Å)", "Mg2": "3 Pd at 2.80 Å, 4 Au (1 at 2.88 and 3 at 3.02 Å) and 7 Mg (1 at 3.04, 3 at 3.09 and 3 at 3.27 Å)", "Mg3": "4 Au (1 at 2.76 and 3 at 3.17 Å) and 7 Mg (3 at 2.91, 3 at 2.95 and 1 at 3.04 Å)", "Pd": "8 Mg (2 at 2.60 and 6 at 2.80 Å) [cube]", "Au": "11 Mg at 2.74 to 3.17 Å"}, "shortest_distances_of_other_pairs_Å": {"Pd–Au": 3.43}, "lowest_mixture_of_other_formulas": [{"formula": "Mg3Au", "space_group": "P6_3cm", "share_of_atoms": 0.593, "formation_energy_eV_per_atom": -0.434, "structure_is_from": "the Materials Project"}, {"formula": "Mg4PdAu2", "space_group": "R-3m", "share_of_atoms": 0.259, "formation_energy_eV_per_atom": -0.615, "structure_is_from": "Alexandria"}, {"formula": "MgPd", "space_group": "Pm-3m", "share_of_atoms": 0.148, "formation_energy_eV_per_atom": -0.717, "structure_is_from": "the Materials Project"}], "energy_above_that_mixture_meV_per_atom": 62}, "notes_on_the_results": {"notes": ["No lower state came from starting with parallel spins."]}, "run_times": {"relaxation_and_ground_state": ["The learned potential PET-MAD, first guess at the structure, which DFT may not use (9 atoms): 10 s on 4 vCPUs (AMD EPYC).", "r²SCAN single point, 5 runs (9 atoms): from 8 s (243 k-points, light settings) to 17 s (648 k-points) on 4 vCPUs, summing to 59 s.", "r²SCAN relaxation, 2 runs (9 atoms): 8 s (288 k-points, 5 steps) and 9 s (648 k-points, 4 steps) on 16 vCPUs (AMD EPYC).", "r²SCAN single point with band energies (9 atoms, 375 k-points, bands at 161 k-points): 8 s on 16 vCPUs (AMD EPYC).", "r²SCAN single point with density of states (9 atoms, 144 k-points, 1,152-point k-mesh for the density of states): 12 s on 4 vCPUs (AMD EPYC).", "r²SCAN+SOC single point with density of states (9 atoms, 144 k-points, 1,152-point k-mesh for the density of states): 15 s on 16 vCPUs (AMD EPYC).", "Together these used 16 vCPU-minutes."]}}